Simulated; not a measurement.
{"formula": "CsCaVO4", "space_group": "P2_1/m", "property": "band gap under pressure", "method": {"name": "r²SCAN, from cells of slightly less and more volume with the shape and atoms relaxed, at 0 K", "program": "dft", "known_error": "In our tests of r²SCAN on nine mostly stiff crystals without moments, the gap's dE/d ln V was on average 1.0 eV from the measured one and its dE/dP 7 meV per GPa, though a soft crystal's error per GPa can be many times that."}, "notes": ["The remaining notes are on the crystal's structure and ground state.", "In a chromate or an alkali metal's vanadate, the gap in r²SCAN can be too wide, as four were by 15 to 23% in our tests."], "caution": "Some of these results are doubtful; see the notes after them.", "structure": {"cell": {"a": 5.83, "b": 5.948, "c": 7.917, "beta": 107.26}, "sites": [["Cs", "2e", 0.2134, 0.25, 0.4347], ["Ca", "2e", 0.2913, 0.25, 0.957], ["V", "2e", 0.7486, 0.25, 0.8501], ["O", "2e", 0.9235, 0.25, 0.7106], ["O", "2e", 0.9442, 0.25, 0.0554], ["O", "4f", 0.4425, 0.5232, 0.1728]], "relaxed_in": "r²SCAN", "starting_structure": "a calculated one from the Alexandria database"}, "values": {"gap_slope_with_pressure_meV_per_GPa": 11.8, "gap_slope_with_log_volume_eV": -0.35, "least_direct_gap_slope_with_log_volume_eV": -0.61, "hydrostatic_bulk_modulus_GPa": 29.4}, "ground_state": {"method": "r²SCAN", "program": "dft", "energy_above_hull_meV_per_atom": 0, "band_gap_eV": 4.41, "magnetic_order": "none"}, "notes_on_the_results": {"notes": ["With 2% less and more volume (steps of 0.02 in ln V), and the shape and atoms relaxed, the pressure changes by +0.62 and −0.55 GPa, which is a bulk modulus of 29.4 GPa. Each 1% of volume changes a by 0.24%, b by 0.44% and c by 0.23%, and the angles too.", "The r²SCAN gap changes by +6 meV when squeezed and by −8 meV when stretched, so dE/d ln V is −0.35 eV and dE/dP is 11.8 meV per GPa.", "The least direct gap changes by +11 meV when squeezed and by −13 meV when stretched, so its dE/d ln V is −0.61 eV and its dE/dP is 20.8 meV per GPa.", "In this method a strain lowers the structure's energy, so it is mechanically unstable, and these results are for it with its symmetry kept.", "A slope of under 1 eV in the volume is within the method's error, so even its sign is unsure."]}, "run_times": {"this_property": ["r²SCAN relaxation in a fixed cell, 7 runs (14 atoms, 160 k-points): from 18 s (4 steps) to 27 s (5 steps) on 16 vCPUs (Intel Xeon), summing to 2.6 min.", "r²SCAN single point with band energies, 3 runs (14 atoms, 36 k-points): from 8 s to 12 s (both of those: bands at 65 k-points) on 16 vCPUs (Intel Xeon), summing to 28 s.", "Together these used 49 vCPU-minutes."]}}